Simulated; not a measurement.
{"formula": "Hf2O(PO4)2", "space_group": "C2/m", "property": "surface energy and band edges", "of": {"face": "(1 0 -1)", "termination": "HfO3, with O at 0.74 Å beneath it as cut"}, "method": {"name": "r²SCAN on a slab, with HSE06 for the band edges that are marked so", "program": "dft", "known_error": "In our tests on ten faces, ionisation energies were on average 0.4 eV off in HSE06 and 0.8 in r²SCAN, and up to 1.1 and 1.7 too low (MgO), and seven faces' affinities 0.3 and 0.4 eV off on average, and up to 0.9 and 1.2; the surface energy is untested."}, "notes": ["The band edges are the crystal's own, and leave out the face's states in the gap.", "The cut breaks 8.9 Hf–O (2.12 to 2.31 Å) bonds per nm², for the two new faces together.", "The slab is bare and stoichiometric. A learned potential (PET-OMat) chose its cut and starting positions, from which r²SCAN relaxed it, with its middle held. A reconstruction may have been missed.", "The values leave out spin–orbit coupling.", "The remaining notes are on the crystal's structure and ground state.", "The gap in r²SCAN is typically 20 to 30% too narrow, by our tests."], "structure": {"cell": {"a": 13.692, "b": 6.59, "c": 10.075, "beta": 131.69}, "sites": [["Hf", "4i", 0.0571, 0, 0.4028], ["Hf", "4i", 0.3158, 0, 0.8649], ["P", "4i", 0.1698, 0, 0.0427], ["P", "4i", 0.4075, 0, 0.6639], ["O", "4i", 0.0327, 0, 0.8566], ["O", "4i", 0.1142, 0, 0.6565], ["O", "4i", 0.2667, 0, 0.5963], ["O", "4i", 0.2732, 0, 0.025], ["O", "4i", 0.4847, 0, 0.8668], ["O", "8j", 0.0696, 0.3108, 0.3965], ["O", "8j", 0.1849, 0.1899, 0.1422]], "relaxed_in": "r²SCAN", "starting_structure": "a calculated one from the Materials Project", "slab": {"atoms": 104, "thickness_A": 20.1, "surface_cell": {"a": 6.59, "b": 10.27, "gamma": 90.0}}}, "values": {"surface_energy_J_per_m2": 0.58, "ionisation_energy_eV": 7.47, "electron_affinity_eV": 1.89, "ionisation_energy_hse06_eV": 8.27, "electron_affinity_hse06_eV": 1.49, "gap_at_face_eV": 5.28, "filled_surface_states_above_valence_top_eV": 0.3, "tensile_surface_stress_averaged_over_directions_N_per_m": 1.4, "outer_atoms_move_out_from_slab_middle_A": {"Hf": -0.38, "O": {"least": -0.15, "greatest": -0.03}}}, "ground_state": {"method": "r²SCAN", "program": "dft", "energy_above_hull_meV_per_atom": 0, "magnetic_order": "none"}, "run_times": {"this_property": ["The learned potential PET-OMat, first guess at the structure, which DFT may not use (26 atoms): 13 s on 4 vCPUs (AMD EPYC).", "The learned potential PET-OMat, screening and relaxations of candidate slabs, 4 runs: from 2.9 min (at most 128 atoms, 1 face) to 20 min (at most 128 atoms, 13 faces) on 16 vCPUs (AMD EPYC), summing to 38 min.", "r²SCAN relaxation in a fixed cell, 6 runs (cell with vacuum): from 24 s (52 atoms, 9 k-points, 5 steps) to 59 s (78 atoms, 9 k-points, 10 steps) on 16 vCPUs (AMD EPYC), summing to 4.1 min.", "r²SCAN single point, 9 runs: from 10 s (26 atoms, 4×4×4 k-mesh) to 56 s (104 atoms, 8 k-points, cell with vacuum) on 16 vCPUs (AMD EPYC), summing to 4.0 min.", "r²SCAN single point, 3 runs: from 26 s (26 atoms, 40 k-points) to 35 s (52 atoms, 4 k-points, cell with vacuum) on 4 vCPUs (AMD EPYC), summing to 91 s.", "r²SCAN single point with band energies, 3 runs (cell with vacuum): from 61 s (78 atoms, 16 k-points, bands at 13 k-points) to 1.9 min (104 atoms, 8 k-points, bands at 14 k-points) on 16 vCPUs (AMD EPYC), summing to 4.2 min.", "r²SCAN single point with band energies, 2 runs (26 atoms, bands at 1 k-point): 14 s (18 k-points) and 14 s (24 k-points) on 4 vCPUs (AMD EPYC).", "HSE06 single point with band energies (26 atoms, 18 k-points, bands at 4 k-points): 32 s on 16 vCPUs (AMD EPYC).", "HSE06 single point, 3 runs (4 k-points, cell with vacuum): from 43 s (52 atoms) to 85 s (78 atoms) on 16 vCPUs (AMD EPYC), summing to 2.9 min.", "Together these used 15 vCPU-hours.", "These runs were for 3 cuts of its faces together."]}}